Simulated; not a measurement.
{"formula": "Sr(NH2)2", "space_group": "I4_1/amd", "property": "Bader charges", "method": {"name": "r²SCAN, with Bader's analysis of the density", "program": "our DFT code", "known_error": "In our tests on over 100 crystals, our DFT code's and VASP's mean charges of an element differed by 0.01 e in the median, and by about 0.3 e at most, in perchlorates, where our DFT code's match a calculation with all the electrons."}, "notes": ["A Bader charge is not an oxidation state: in a salt it's usually smaller, and in an alloy it also counts how the atoms share the space.", "Our own script averages the atoms' charges, and gives any maximum of the density on a bond between two like atoms of a non-metal or metalloid to those atoms.", "The remaining notes are on the crystal's structure and ground state.", "The gap in r²SCAN is typically 20 to 30% too narrow, by our tests."], "values": {"mean_charges_e": {"Sr": 1.59, "N": -1.38, "H": 0.29}, "mean_basin_volumes_Å3": {"Sr": 18.3, "N": 20.2, "H": 5.6}}, "structure": {"origin_choice": 2, "cell": {"a": 5.454, "c": 11.074}, "sites": [["Sr", "4a", 0, 0.75, 0.125], ["N", "8e", 0, 0.25, 0.1113], ["H", "16h", 0, 0.1028, 0.5815]], "relaxed_in": "r²SCAN", "starting_structure": "a measured one, of the deuterated compound, from the Crystallography Open Database"}, "ground_state": {"method": "r²SCAN", "program": "our DFT code", "energy_above_hull_meV_per_atom": 0, "magnetic_order": "none"}, "run_times": {"this_property": ["Our DFT code, r²SCAN single point with Bader charges (14 atoms, 245 k-points): 8 s on 4 vCPUs (AMD EPYC)."]}}